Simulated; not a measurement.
{"formula": "MnCrSb2O8", "space_group": "Cmmm", "property": "relaxed structure and formation energy", "method": {"name": "r²SCAN+U (U = 1.7 eV on Mn and 1 eV on Cr)", "program": "dft", "known_error": "On oxides and halides with a U in our tests, it missed measured formation enthalpies by 0.03 eV per atom and volumes by 1% on average. Its competing phases and elements may have used any of our builds. Put on one zero, their energies agreed within 0.13 meV per atom in nine of ten, but about one magnetic run in fifty ended in another state."}, "notes": ["A learned potential took the relaxation's first steps, and DFT finished it. No distortion of lower symmetry was looked for, except any that an order of spins or orbitals brings, so the crystal may be unstable against one.", "The values with spin–orbit coupling rest on a further run, with no atom moved and the spins started along c. All the others leave it out.", "The hull is built from a list of measured and predicted phases of these elements, in the same method. Most of those were relaxed by a learned potential and then loosely by DFT, which in a few left the potential's cell as it was.", "The energies of the metals with a U, and of O₂, F₂ and Cl₂, each have a shift that is fitted to measured formation enthalpies.", "A label such as O1 counts that element's sites, in the structure's order.", "The formation energy is relative to Mn's fitted energy, Cr's fitted energy, rhombohedral Sb and O₂'s fitted energy.", "Our list of phases has no other structure of this formula, so none was compared.", "Its gap is called direct or indirect in the zone of the magnetic cell, which is twice as large as the crystal's primitive cell and folds its bands.", "In our tests on oxides, the gap in r²SCAN with a U missed measured ones by 0.5 eV on average, and was about as often too wide as too narrow.", "r²SCAN+U can choose the wrong magnetic order, or give one to a crystal that really has none."], "caution": "Some of these results are doubtful; see the notes after them.", "values": {"formation_energy_eV_per_atom": -1.895, "energy_above_hull_meV_per_atom": 18, "band_gap_eV": 1.33, "gap_is_direct": false, "least_direct_gap_eV": 1.35, "density_g_per_cm3": 6.0, "volume_Å3_per_atom": 11.03, "magnetic_order": "antiferromagnetic", "kind_of_order_is_decided_in_this_method": true, "net_moment_μB_per_formula_unit": 0.0, "formation_energy_with_spin_orbit_eV_per_atom": -1.888, "band_gap_with_spin_orbit_eV": 1.33, "dimensions_of_bonding": 3, "is_polar": false, "nearest_neighbours_Å": {"Mn–O": 1.96, "Cr–O": 1.97, "Sb–O": 1.97}, "neighbours": {"Mn": "6 O (4 at 1.96 and 2 at 2.11 Å) [MnO₆ octahedron, angles 79 to 101°]", "Cr": "6 O (4 at 1.97 and 2 at 2.08 Å) [CrO₆ octahedron, angles 78 to 102°]", "Sb": "6 O (2 at 1.97, 2 at 1.98 and 2 at 2.01 Å) [SbO₆ octahedron, angles 80 to 99°]", "O1": "2 Sb at 1.98 Å and 1 Mn at 2.11 Å", "O2": "2 Sb at 2.01 Å and 1 Cr at 2.08 Å", "O3": "1 Mn at 1.96 Å, 1 Sb at 1.97 Å and 1 Cr at 1.97 Å"}, "shortest_distances_of_other_pairs_Å": {"Sb–Sb": 3.03, "Mn–Cr": 3.05, "Mn–Sb": 3.55, "Cr–Sb": 3.56}, "lowest_mixture_of_other_formulas": [{"formula": "CrSbO4", "space_group": "I4_1md", "share_of_atoms": 0.5, "formation_energy_eV_per_atom": -1.996, "structure_is_by_analogy": true}, {"formula": "MnSbO4", "space_group": "Cmmm", "share_of_atoms": 0.5, "formation_energy_eV_per_atom": -1.83, "structure_is_by_analogy": true}], "energy_above_that_mixture_meV_per_atom": 18}, "structure": {"cell": {"a": 6.42, "b": 6.768, "c": 6.093}, "sites": [["Mn", "2a", 0, 0, 0], ["Cr", "2d", 0, 0, 0.5], ["Sb", "4l", 0, 0.5, 0.2485], ["O", "4i", 0, 0.3117, 0], ["O", "4j", 0, 0.3068, 0.5], ["O", "8o", 0.1932, 0, 0.2486]], "relaxed_in": "r²SCAN+U (U = 1.7 eV on Mn and 1 eV on Cr)", "before_relaxation": {"source": "a calculated one from the Alexandria database", "space_group": "Cmmm", "cell": {"a": 6.507, "b": 6.875, "c": 6.183}, "sites": [["Mn", "2a", 0, 0, 0], ["Cr", "2d", 0, 0, 0.5], ["Sb", "4l", 0, 0.5, 0.248], ["O", "4i", 0, 0.3119, 0], ["O", "4j", 0, 0.3079, 0.5], ["O", "8o", 0.1932, 0, 0.2482]]}}, "notes_on_the_results": {"notes": ["Through its 6 O, Mn shares edges with 2 Cr, and corners with 8 Sb. Through its 6 O, Cr shares edges with 2 Mn, and corners with 8 Sb. Through its 6 O, Sb shares edges with 2 Sb, and corners with 4 Mn and 4 Cr.", "Occupations of the d shells' natural orbitals, out of 1 for each spin, with U = 1 eV on Cr and 1.7 eV on Mn: Mn, majority 1.00 × 2, 0.99, 0.98, 0.43 and minority 0.23, 0.15, 0.07 × 2, 0.05; Cr, majority 0.98 × 3, 0.31, 0.26 and minority 0.24, 0.21, 0.10, 0.09, 0.07.", "The electrons with a U may settle in several states, and this is the lowest that a search found in this cell."]}, "run_times": {"relaxation_and_ground_state": ["The learned potential PET-OMat, first guess at the structure, which DFT may not use (12 atoms): 11 s on 4 vCPUs (AMD EPYC).", "r²SCAN+U single point, 14 runs (spin-polarised): from 12 s (12 atoms, 72 k-points) to 24 s (12 atoms, 300 k-points) on 4 vCPUs, summing to 3.8 min.", "r²SCAN+U single point, 4 runs (24 atoms, spin-polarised): from 5 s (48 k-points, light settings) to 19 s (144 k-points) on 16 vCPUs (AMD EPYC), summing to 43 s.", "r²SCAN+U search for the lowest filling of the orbitals, 2 runs (spin-polarised, light settings): 13 s (24 atoms, 18 k-points) and 15 s (12 atoms, 3×3×3 k-mesh) on 4 vCPUs.", "r²SCAN+U relaxation, 2 runs (144 k-points, spin-polarised): 13 s (12 atoms, 7 steps) and 27 s (24 atoms, 5 steps) on 16 vCPUs (AMD EPYC).", "r²SCAN+U single point with band energies, 3 runs (24 atoms, spin-polarised): from 11 s (30 k-points, bands at 15 k-points) to 38 s (144 k-points, bands at 104 k-points) on 16 vCPUs (AMD EPYC), summing to 74 s.", "r²SCAN+U+SOC single point with band energies (24 atoms, 30 k-points, bands at 15 k-points): 28 s on 16 vCPUs (AMD EPYC).", "Together these used 67 vCPU-minutes."]}}